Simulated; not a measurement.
{"formula": "PbAl2Sb2O7", "space_group": "R32", "property": "Mössbauer parameters", "of": {"nucleus": "121Sb"}, "method": {"name": "r²SCAN", "program": "dft", "known_error": "In our tests its isomer shifts missed 16 measured ones by 0.5 mm/s on average, and its quadrupole couplings missed 83 measured ones of various elements, three of them Sb's, by 10% in the median."}, "notes": ["The parameters are for atoms at rest. Velocities are for the γ ray of 37.13 keV. The coupling is eQVzz, for the ground level's tabulated quadrupole moment Q of −543 mb (Stone, IAEA, INDC(NDS)-0833, 2021).", "The isomer shift is against InSb, from the density at the nucleus by a straight line that is fitted to the measured shifts of 16 sites. In our tests that line put InSb itself at +0.47 mm/s, and not at zero. How well it ranks similar crystals hasn't been tested.", "Spin–orbit coupling is left out, which can move the gradients at and beside Pb and Sb. In our tests it moved some heavy elements' by next to nothing, and Bi's in Bi₂Se₃ by over half.", "The remaining notes are on the crystal's structure and ground state.", "The gap in r²SCAN is typically 20 to 30% too narrow, by our tests.", "With spin–orbit coupling a gap in r²SCAN is usually too narrow, so it needn't be nearer the real one than the gap without."], "structure": {"cell": {"a": 5.39, "c": 23.319}, "sites": [["Pb", "3a", 0, 0, 0], ["Al", "6c", 0, 0, 0.4262], ["Sb", "6c", 0, 0, 0.2213], ["O", "3b", 0, 0, 0.5], ["O", "18f", -0.0004, 0.6092, 0.0674]], "relaxed_in": "r²SCAN", "starting_structure": "a calculated one, made by putting other elements into a structure from the Materials Project or the Crystallography Open Database and relaxing it with the learned potential PET-OMat"}, "values": {"sites": {"Sb": {"isomer_shift_mm_per_s": -1.87, "quadrupole_coupling_mm_per_s": 14.81, "Vzz_1e21_V_per_m2": -33.8, "asymmetry": 0, "Vzz_axis": "along c"}}}, "ground_state": {"method": "r²SCAN", "program": "dft", "energy_above_hull_meV_per_atom": 48, "magnetic_order": "none"}, "notes_on_the_results": {"notes": ["By Löwdin's projections, Sb's valence shell holds 1.59 s and 1.94 p electrons, of which the p orbital along the axis of Vzz holds 0.89 electrons, and the two across it 0.53 each on average. These counts move charge from anions to cations, so they compare only between sites with like neighbours, and to about 0.03 electron. In our tests such counts followed large changes of a gradient, but not always those of about 10%. In a few test crystals an s electron was worth about −19 mm/s of shift, and a p electron +1."]}, "run_times": {"this_property": ["r²SCAN single point with electric field gradients (12 atoms, 196 k-points): 21 s on 4 vCPUs (Intel Xeon).", "r²SCAN single point (12 atoms, 196 k-points): 15 s on 4 vCPUs (Intel Xeon).", "Together these used 2.4 vCPU-minutes."]}}